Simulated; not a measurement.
{"formula": "Pd4As", "space_group": "P-42_1c", "property": "plasma frequency and Fermi velocity", "method": {"name": "r²SCAN", "program": "The DFT code and BoltzTraP2 26.3.1", "known_error": "In our tests on 28 metals, its plasma frequencies missed the measured ones by 13% in the median and were mostly too high, most of all in the magnets Fe and FeSn, at 1.7 and 2.6 times the measured."}, "notes": ["BoltzTraP2 interpolated the bands from 135 irreducible k-points. The sums over the Fermi surface are at 300 K, without spin–orbit coupling. The plasma frequency is Drude's, unscreened. All electrons are taken to have one mean free path λ, which isn't calculated. Correlations that make electrons heavier are left out."], "caution": "The crystal's structure or ground state is in some doubt; see the notes after the results.", "values": {"plasma_frequency_eV": 3.41, "rms_fermi_velocity_1e5_m_per_s": 3.78, "resistivity_times_mean_free_path_1e-16_ohm_m2": 17.0, "lowest_plasma_frequency_eV": 2.38, "highest_plasma_frequency_eV": 3.82, "resistivity_times_mean_free_path_along_best_axis_1e-16_ohm_m2": 14.0, "resistivity_times_mean_free_path_along_worst_axis_1e-16_ohm_m2": 29.8}, "structure": {"cell": {"a": 5.209, "c": 5.706}, "sites": [["Pd", "8e", 0.1245, 0.2668, 0.3458], ["As", "2a", 0, 0, 0]], "relaxed_in": "r²SCAN", "starting_structure": "a calculated one from the Alexandria database"}, "ground_state": {"method": "r²SCAN", "program": "dft", "energy_above_hull_meV_per_atom": 11, "magnetic_order": "none"}, "notes_on_the_results": {"notes": ["The plasma frequency is 3.82 eV in the ab plane and 2.38 along c, with a root mean square of 3.41. On their own k-mesh, these sums have 0.48 states per eV and atom at the Fermi level.", "The resistivity times λ is 14.0 × 10⁻¹⁶ Ω m² in the ab plane and 29.8 along c, with a harmonic mean of 17.0.", "The remaining notes are on the crystal's structure and ground state.", "Learned potentials relaxed some other structures of this formula and put them higher, and DFT didn't calculate them, so one may still be lower."]}, "run_times": {"this_property": ["r²SCAN single point with band energies (10 atoms, 288 k-points, bands at 60 k-points): 27 s on 4 vCPUs (AMD EPYC).", "r²SCAN single point with band energies, 2 runs (10 atoms, 288 k-points): 16 s (bands at 135 k-points) and 28 s (bands at 320 k-points) on 16 vCPUs (AMD EPYC).", "BoltzTraP2, band interpolation and Boltzmann transport, 2 runs (10 atoms, 7 bands): 3 s (60 irreducible k-points) and 3 s (135 irreducible k-points) on 4 vCPUs (AMD EPYC).", "Together these used 14 vCPU-minutes."]}}